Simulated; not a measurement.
{"formula": "K3Nb3Si2O13", "space_group": "P-62c", "property": "band gap under pressure", "method": {"name": "r²SCAN, from cells of slightly less and more volume with the shape and atoms relaxed, at 0 K", "program": "dft", "known_error": "In our tests of r²SCAN on nine mostly stiff crystals without moments, the gap's dE/d ln V was on average 1.0 eV from the measured one and its dE/dP 7 meV per GPa, though a soft crystal's error per GPa can be many times that."}, "notes": ["The remaining notes are on the crystal's structure and ground state.", "A real form can lie above another if it is made at high pressure or temperature. DFT can also misrank two forms, as r²SCAN puts rutile above anatase, and hcp Co above bcc.", "The gap in r²SCAN is typically 20 to 30% too narrow, by our tests."], "caution": "Some of these results are doubtful; see the notes after them.", "values": {"gap_slope_with_pressure_meV_per_GPa": 26.3, "gap_slope_with_log_volume_eV": -3.49, "least_direct_gap_slope_with_log_volume_eV": -3.49, "hydrostatic_bulk_modulus_GPa": 133}, "structure": {"cell": {"a": 9.117, "c": 7.828}, "sites": [["K", "6h", 0.4143, 0.0284, 0.25], ["Nb", "6g", 0.7622, 0, 0], ["Si", "4f", "1/3", "2/3", 0.0427], ["O", "2c", "1/3", "2/3", 0.25], ["O", "6g", 0.1758, 0, 0], ["O", "6h", 0.0148, 0.7544, 0.25], ["O", "12i", 0.1809, 0.6937, 0.5221]], "relaxed_in": "r²SCAN", "starting_structure": "a measured one from the Crystallography Open Database"}, "ground_state": {"method": "r²SCAN", "program": "dft", "energy_above_hull_meV_per_atom": 7, "band_gap_eV": 2.76, "magnetic_order": "none"}, "notes_on_the_results": {"notes": ["With 2% less and more volume (steps of 0.02 in ln V), and the shape and atoms relaxed, the pressure changes by +2.71 and −2.60 GPa, which is a bulk modulus of 133 GPa. Each 1% of volume changes a by 0.32% and c by 0.36%.", "The r²SCAN gap changes by +70 meV when squeezed and by −70 meV when stretched, so dE/d ln V is −3.49 eV and dE/dP is 26.3 meV per GPa.", "The gap stays direct, so the least direct gap has nearly the same slope.", "Its elastic constants didn't settle whether the structure is mechanically stable, and these results are for it with its symmetry kept.", "The remaining notes are on the crystal's structure and ground state.", "The crystal lies 7 meV per atom above another structure of this formula, one built by analogy with a form of K₃U₃Si₂O₁₃, in space group P31c."]}, "run_times": {"this_property": ["r²SCAN relaxation in a fixed cell, 5 runs (42 atoms, 80 k-points): from 33 s (4 steps) to 60 s (5 steps) on 16 vCPUs (AMD EPYC), summing to 3.4 min.", "r²SCAN single point with band energies, 3 runs (42 atoms, 3×3×3 k-mesh, bands at 18 k-points): 15 to 18 s each on 16 vCPUs (AMD EPYC), summing to 49 s.", "Together these used 67 vCPU-minutes."]}}